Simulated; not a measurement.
{"material": "Al(111) on YOF(0001) (rhombohedral oxyfluoride structure)", "family": "metal films on oxides and halides", "design": {"metal": "Al(111)", "substrate": "YOF(0001)"}, "interface": "Al(111) on YOF(0001) (rhombohedral oxyfluoride structure)", "metal_structure": "fcc", "model": "A clean film on a clean face, at 0 K. It is strained to a common cell with at least six of its atoms to a layer, and never to a smaller one or a multiple of that, even where the two lattices match, so it usually meets the face at many different sites. The work of adhesion is the work to part them, or twice the metal's surface energy if that is less. The contact angle follows from it by the Young–Dupré equation.", "method": "r²SCAN+rVV10 with PAW at 450 eV, in the DFT code. The learned potential PET-MAD searched for the face's reconstruction and the film's placing, and DFT relaxed the lowest that it found, with the ceramic's lower half held and the film's outer layers rigid. There is no dipole correction. Each material's crystal and surface energy, and an insulator's band edges, were calculated once beforehand, and aren't among this design's timed runs.", "check_against_measurements": {"summary": "The work of adhesion was compared with published wetting, mostly read at second hand (Harding 1970, Ogino 1973, Li 1992, Gladkikh 2015, and others). Nearly all is of liquid drops, whose works were divided by 0.78, the median ratio of the liquids' measured tensions to the calculated surface energies. On 46 pairs, changes were 0.73 J/m² off, against 0.84 for predicting none, but changes of substrate alone were no better than predicting none, and Fe, Co and Ni on silica came out about 1 J/m² too low. So the least change is supported only for a change of metal. A single contact angle, fitted to all pairs, does better, at 0.60. Pairs that reacted in the laboratory were left out, though some are allowed here, such as Ti on MgO. The angle was not scored, and the height and the barrier are unchecked. Three pairs that were found later, on Y₂O₃ and BaTiO₃, were missed by 0.4 to 0.6 J/m², and leave those figures nearly as they are. Only 16 of the listed crystals were compared, so the rest are unchecked, as are films of Sb, Bi and compounds.", "properties": {"work of adhesion": {"bar": "missed, with an error in a change of 0.73 J/m² where at most 0.45 was allowed, and 73% of signs right where 80% were needed", "least_change_taken_as_resolved": "0.8 J/m²"}}, "failed": {"a work of adhesion's change between two substrates": "an error in a change of 0.68 J/m², against a bar of 0.45 and 0.60 for predicting no change"}}, "work_of_adhesion_J_per_m2": 0.3, "work_to_part_J_per_m2": 0.3, "work_to_part_before_sides_relax_J_per_m2": 0.57, "work_to_part_by_PET_MAD_J_per_m2": 0.31, "given_back_as_sides_relax_J_per_m2": {"film": 0.07, "ceramic": 0.2}, "contact_angle_degrees": 135, "metal_surface_energy_J_per_m2": 1.03, "ceramic_surface_energy_mean_of_both_faces_J_per_m2": 0.68, "first_layer_above_highest_ceramic_atom_angstrom": 2.25, "first_layer_to_nearest_ceramic_atom": {"Al–F": {"least_angstrom": 2.02, "mean_angstrom": 2.9, "film_atoms": 7, "film_atoms_near_the_least": 2, "near_means_within_angstrom": 0.35}, "Al–Y": {"least_angstrom": 3.7, "mean_angstrom": 3.85, "film_atoms": 7, "film_atoms_near_the_least": 6, "near_means_within_angstrom": 0.35}, "Al–O": {"least_angstrom": 4.18, "mean_angstrom": 4.36, "film_atoms": 7, "film_atoms_near_the_least": 7, "near_means_within_angstrom": 0.35}}, "in_the_top_angstrom_of_a_cell_of_the_bare_face": "1 F", "area_angstrom2": 49.7, "film_principal_strains": [0.0145, 0.0145], "angle_as_laid_between_film_shortest_in_plane_bond_and_face_shortest_repeat_degrees": 19.1, "k_mesh": [4, 4, 1], "electron_barrier_with_HSE06_edges_eV": 2.07, "ceramic_HSE06_gap_on_its_mesh_eV": 6.66, "barrier_range_over_the_middle_atoms_eV": 0.23, "barrier_definition": "The bulk's HSE06 conduction edge, lined up on the electrostatic potential at the slab's middle atoms, less the slab's r²SCAN+rVV10 Fermi level. The range is the span of those atoms' line-ups. That span is between single sites of a thin, relaxed slab, and isn't the mean's error. In 173 test designs the innermost atoms alone moved the mean by at most about 0.25 eV.", "bulk_HSE06_and_r2SCAN_edges_seconds_on_16_CPUs": 13, "crystals": ["YOF is indexed in R-3m, with a = 3.786 Å, c = 18.834 Å, as DFT relaxed it. It started from the Crystallography Open Database's entry 2106385, which PET-MAD relaxed first."], "structure_relaxed_by_PET_MAD": {"cell_angstrom": [[3.786, 6.558, 0.0], [-7.572, 0.0, 0.0], [0.0, 0.0, 31.816]], "elements": ["F", "F", "F", "F", "Y", "Y", "Y", "Y", "O", "O", "O", "O", "O", "O", "O", "O", "Y", "Y", "Y", "Y", "F", "F", "F", "F", "F", "F", "F", "F", "Y", "Y", "Y", "Y", "O", "O", "O", "O", "O", "O", "O", "O", "Y", "Y", "Y", "Y", "F", "F", "F", "F", "Al", "Al", "Al", "Al", "Al", "Al", "Al", "Al", "Al", "Al", "Al", "Al", "Al", "Al", "Al", "Al", "Al", "Al", "Al", "Al", "Al", "Al", "Al", "Al", "Al", "Al", "Al", "Al"], "positions_angstrom": [[-0.001, 6.556, 5.5], [-1.894, 3.278, 5.5], [-3.787, 6.556, 5.5], [-5.68, 3.278, 5.5], [-1.894, 1.092, 6.562], [-0.0, 4.37, 6.562], [-5.68, 1.092, 6.562], [-3.786, 4.37, 6.562], [-0.001, 2.185, 7.126], [1.892, 5.464, 7.126], [-3.787, 2.185, 7.126], [-1.894, 5.464, 7.126], [-1.893, 1.092, 8.813], [-0.0, 4.371, 8.813], [-5.679, 1.092, 8.813], [-3.786, 4.371, 8.813], [-0.0, 2.185, 9.375], [1.893, 5.464, 9.375], [-3.786, 2.185, 9.375], [-1.893, 5.464, 9.375], [-3.786, 0.0, 10.426], [-1.893, 3.279, 10.426], [0.0, 0.0, 10.426], [1.893, 3.279, 10.426], [-0.011, 2.198, 11.838], [1.876, 5.472, 11.851], [-3.772, 2.176, 11.855], [-1.881, 5.456, 11.846], [0.002, 6.566, 12.853], [-1.902, 3.282, 12.855], [3.796, 6.547, 12.816], [1.882, 3.277, 12.812], [-1.857, 1.098, 13.465], [-0.019, 4.371, 13.466], [-5.69, 1.092, 13.402], [-3.796, 4.366, 13.415], [-0.006, 6.612, 15.158], [-1.96, 3.299, 15.243], [3.84, 6.502, 15.154], [1.904, 3.264, 15.102], [-1.834, 1.058, 15.68], [0.026, 4.366, 15.681], [-5.703, 1.109, 15.636], [-3.855, 4.362, 15.661], [0.016, 2.173, 16.667], [1.885, 5.458, 16.677], [-4.106, 2.218, 17.108], [-1.603, 5.604, 17.103], [-6.17, 6.793, 19.495], [-6.673, 3.95, 19.505], [-3.344, 7.685, 19.485], [-8.874, 5.771, 18.995], [-5.557, 9.568, 19.559], [-11.541, 4.899, 19.534], [-8.218, 8.694, 19.01], [-5.033, 8.017, 21.766], [-5.594, 5.224, 21.741], [-2.307, 8.953, 21.732], [-7.781, 7.101, 21.697], [-8.287, 4.316, 21.753], [-10.414, 6.154, 21.736], [-7.225, 9.882, 21.744], [-3.96, 9.281, 24.013], [-4.5, 6.47, 24.013], [-5.041, 3.66, 24.013], [-6.664, 8.344, 24.013], [-7.205, 5.534, 24.013], [-9.368, 7.407, 24.013], [-9.909, 4.597, 24.013], [-6.123, 6.783, 26.316], [-6.664, 3.972, 26.316], [-3.419, 7.72, 26.316], [-8.827, 5.846, 26.316], [-5.582, 9.593, 26.316], [-11.531, 4.909, 26.316], [-8.286, 8.656, 26.316]]}, "structure_relaxed_by_DFT": {"cell_angstrom": [[3.786, 6.558, 0.0], [-7.572, 0.0, 0.0], [0.0, 0.0, 31.816]], "elements": ["F", "F", "F", "F", "Y", "Y", "Y", "Y", "O", "O", "O", "O", "O", "O", "O", "O", "Y", "Y", "Y", "Y", "F", "F", "F", "F", "F", "F", "F", "F", "Y", "Y", "Y", "Y", "O", "O", "O", "O", "O", "O", "O", "O", "Y", "Y", "Y", "Y", "F", "F", "F", "F", "Al", "Al", "Al", "Al", "Al", "Al", "Al", "Al", "Al", "Al", "Al", "Al", "Al", "Al", "Al", "Al", "Al", "Al", "Al", "Al", "Al", "Al", "Al", "Al", "Al", "Al", "Al", "Al"], "positions_angstrom": [[-0.001, 6.556, 5.5], [-1.894, 3.278, 5.5], [-3.787, 6.556, 5.5], [-5.68, 3.278, 5.5], [-1.894, 1.092, 6.562], [-0.0, 4.37, 6.562], [-5.68, 1.092, 6.562], [-3.786, 4.37, 6.562], [-0.001, 2.185, 7.126], [1.892, 5.464, 7.126], [-3.787, 2.185, 7.126], [-1.894, 5.464, 7.126], [-1.893, 1.092, 8.813], [-0.0, 4.371, 8.813], [-5.679, 1.092, 8.813], [-3.786, 4.371, 8.813], [-0.0, 2.185, 9.375], [1.893, 5.464, 9.375], [-3.786, 2.185, 9.375], [-1.893, 5.464, 9.375], [-3.786, 0.0, 10.426], [-1.893, 3.279, 10.426], [0.0, 0.0, 10.426], [1.893, 3.279, 10.426], [-0.018, 2.203, 11.796], [1.869, 5.478, 11.81], [-3.775, 2.179, 11.813], [-1.887, 5.461, 11.807], [-0.005, 6.577, 12.861], [-1.914, 3.291, 12.875], [3.789, 6.55, 12.844], [1.876, 3.284, 12.832], [-1.861, 1.109, 13.454], [-0.026, 4.377, 13.449], [-5.703, 1.101, 13.386], [-3.807, 4.374, 13.398], [-0.018, 6.629, 15.094], [-1.982, 3.318, 15.198], [3.834, 6.504, 15.131], [1.905, 3.273, 15.073], [-1.859, 1.078, 15.699], [0.006, 4.382, 15.688], [-5.704, 1.111, 15.658], [-3.866, 4.365, 15.701], [-0.003, 2.193, 16.529], [1.847, 5.478, 16.544], [-4.063, 2.196, 16.99], [-1.581, 5.637, 17.006], [-6.106, 6.786, 19.352], [-6.648, 3.966, 19.356], [-3.364, 7.714, 19.329], [-8.852, 5.814, 18.997], [-5.531, 9.576, 19.379], [-11.531, 4.9, 19.359], [-8.202, 8.677, 19.002], [-5.019, 8.002, 21.629], [-5.568, 5.203, 21.616], [-2.292, 8.935, 21.599], [-7.765, 7.077, 21.552], [-8.273, 4.295, 21.611], [-10.397, 6.128, 21.58], [-7.208, 9.855, 21.585], [-3.942, 9.251, 23.886], [-4.483, 6.441, 23.886], [-5.024, 3.63, 23.886], [-6.646, 8.314, 23.886], [-7.187, 5.504, 23.886], [-9.351, 7.377, 23.886], [-9.892, 4.567, 23.886], [-6.106, 6.753, 26.19], [-6.646, 3.942, 26.19], [-3.401, 7.69, 26.19], [-8.81, 5.816, 26.19], [-5.565, 9.563, 26.19], [-11.514, 4.879, 26.19], [-8.269, 8.626, 26.19]]}, "notes_on_the_results": {"warnings": ["The ceramic's top, from which the height is taken, is at its highest F, and 0.30 Å above the bare face's. Of the atoms in its outer 1 Å, 2 of 4 F have risen by 0.29 to 0.30 Å and 2 of 4 F have sunk by 0.16 to 0.17 Å."]}, "run_times": ["search of a film's placings with PET-MAD (76 atoms): 48 s on 16 vCPUs (Intel Xeon).", "r²SCAN+rVV10 relaxation of a slab, 5 runs (28 to 76 atoms): 18 to 146 s each on 16 vCPUs (AMD EPYC).", "r²SCAN+rVV10 levels of a slab (76 atoms): 27 s on 16 vCPUs (AMD EPYC)."]}